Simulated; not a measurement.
{"material": "amorphous Si₆₇Al₃₃ oxynitride with 39% N", "nominal_atomic_percent": {"Al": 13.01, "N": 23.62, "O": 36.94, "Si": 26.42}, "how_its_cells_were_made": "The learned potential PET-MAD-S 1.6 cooled 6 melts of about 100 atoms (starting temperature 3700 to 4200 K) at 82 to 91 K/ps, with its pressure corrected to DFT's, to 45% of their starting temperature, and then to 300 K in a few ps. VASP, in r²SCAN+rVV10 without spin, then relaxed each glass's atoms and volume at 0 K. Springs kept the hot anions from pairing. So fast a quench leaves more disorder than a real glass has, and the composition may really crystallise or unmix.", "cells": 6, "density": {"method": "The volume that VASP's r²SCAN+rVV10 gave after the learned potential's quench.", "known_error": "It was 4% from the measured density (root mean square) in 45 oxide glasses and dense films.", "g_per_cm3": 2.86}, "thermal_conductivity": {"method": "Calculated by the harmonic theory of Allen and Feldman, in r²SCAN+rVV10 without spin, by our plane-wave PAW DFT code. That relaxed each cell's atoms again at its volume, to 0.003 eV/Å, and found its force constants by perturbation theory, at 500 eV and Γ. They were interpolated to 4×4×4 wavevectors, with the long-ranged forces of the Born charges. A mode's diffusivity sums its couplings to the others by the heat flux, and we gave that sum's delta function a Gaussian's standard deviation of 1.6 to 1.7 meV, which is four spacings of the lower half of the modes. The modes have Bose–Einstein statistics, and the structure is frozen at every temperature. Anharmonicity, the long free paths of sound waves, any electrons' heat and a film's interfaces are left out.", "known_error": "It usually reads low, and it failed its check on films. For about 55 bulk oxide glasses at room temperature, it gave a median 0.8 of the measured value, and 0.65 to 1.1 for eight in ten. About a quarter of those were measured as diffusivities, which we multiplied by our own heat capacities. For 19 oxide and nitride films the median was 0.8 too, but that range was 0.5 to 1.6, and it predicted the changes between one laboratory's films no better than assuming none. In–Zn and In–Ga–Zn oxides read 0.45 to 0.75, and no oxide of Hf or Zr could be checked. Other temperatures are nearly unchecked, and the cold values can be much lower still, as Si₃N₄'s was at 100 K.", "numerical_tests": "In tests on three to fourteen oxide cells each, other k-points, a higher cutoff or HSE06 moved the value at 300 K by under 2%. Twice the atoms moved Al₂O₃'s by 2%, and SiO₂'s by −1 ± 8%. VASP's force constants, with our own sum, agreed within 3% in two cells.", "cautions": ["Some of these results are doubtful; see the notes after them."], "at_300_k_w_per_m_k": 1.22, "its_standard_error_over_the_cells": 0.03, "by_cell_at_300_k_w_per_m_k": {"1": 1.15, "2": 1.3, "3": 1.2, "4": 1.14, "5": 1.26, "6": 1.23}, "thermal_diffusivity_at_300_k_mm2_per_s": 0.581, "by_temperature_w_per_m_k": {"100 K": 0.484, "150 K": 0.752, "200 K": 0.954, "250 K": 1.1, "300 K": 1.22, "400 K": 1.37, "500 K": 1.46, "600 K": 1.52}, "notes_on_the_results": {"cautions": ["In cells 2, 5 and 6, halving or doubling the Gaussian changes the value at 100 K by 10 to 11%."]}}, "minimum_thermal_conductivity": {"method": "Cahill and Pohl's formula, for comparison, with the speeds of sound from Voigt's averages of VASP's r²SCAN+rVV10 elastic constants. For those a learned potential proposed how the ions follow a strain.", "known_error": "For about 75 oxides and nitrides, the value at 300 K was a median 1.0 times the measured one, and 0.7 to 1.6 for eight in ten. Such cells' Young's moduli average about a fifth under the measured ones, so the speeds are probably a tenth low.", "longitudinal_and_transverse_speeds_km_per_s": [8.2, 4.72], "at_300_k_w_per_m_k": 1.4, "at_high_temperature_w_per_m_k": 1.9}, "thermodynamics": {"method": "Our harmonic sums over the same r²SCAN+rVV10 modes of our DFT code, at constant volume.", "known_error": "They weren't checked against measurements. They leave out anharmonicity, expansion, the glass transition and the configurational entropy.", "heat_capacity_j_per_g_k": {"100 K": 0.209, "150 K": 0.368, "200 K": 0.51, "250 K": 0.63, "300 K": 0.731, "400 K": 0.88, "500 K": 0.978, "600 K": 1.04}, "vibrational_entropy_at_300_k_j_per_k_and_mole_of_atoms": 12.0, "zero_point_energy_mev_per_atom": 103.0}, "vibrations": {"method": "Our sums over the same harmonic r²SCAN+rVV10 modes and Allen–Feldman diffusivities of our DFT code, with the cells pooled. A participation ratio is 1 where all atoms share a mode's energy equally.", "known_error": "They weren't checked against measurements. In four cells of various glasses, VASP's wavenumbers agreed within about 5 cm⁻¹ (root mean square). So small a cell describes the lowest band poorly, and overstates a localised mode's participation ratio.", "columns": ["per cent of the modes", "their mean diffusivity in mm²/s", "per cent of the conductivity at 300 K", "their mean participation ratio at Γ", "per cent of the infrared intensity at Γ, by the Born charges of every cell"], "by_wavenumber_per_cm": {"0 to 100": [2.0, 1.495, 8.8, 0.35, 0.2], "100 to 200": [10.0, 0.815, 22.7, 0.47, 0.9], "200 to 300": [13.0, 0.695, 23.4, 0.46, 1.9], "300 to 400": [13.6, 0.586, 18.4, 0.48, 5.0], "400 to 500": [11.7, 0.476, 11.3, 0.47, 8.2], "500 to 600": [8.5, 0.435, 6.2, 0.41, 6.1], "600 to 700": [8.3, 0.332, 3.8, 0.35, 8.9], "700 to 800": [8.1, 0.233, 2.1, 0.29, 13.7], "800 to 900": [7.3, 0.216, 1.4, 0.21, 17.8], "900 to 1000": [6.2, 0.211, 0.9, 0.17, 14.8], "1000 to 1100": [6.4, 0.213, 0.7, 0.15, 14.5], "1100 to 1200": [3.8, 0.236, 0.3, 0.1, 6.4], "1200 to 1300": [1.0, 0.138, 0.0, 0.04, 1.4], "1300 to 1400": [0.1, 0.02, 0.0, 0.02, 0.3]}}, "dielectric_response": {"method": "Perturbation theory in r²SCAN+rVV10 by our DFT code, on a shifted 2×2×2 mesh, with the ions' part from the harmonic modes at Γ. One soft mode can dominate that part in a cell, so these are medians over every cell.", "known_error": "These weren't themselves checked against measurements. In 356 oxide cells both constants were a median 2% above those of a method in VASP, whose static constant erred by about 25% against measured oxides. That one was 1.6 to 1.8 times too high for five of nine films with much La or Zr, and only 0.4 to 0.6 of the four highest measured constants, those of Nb₂O₅, SrTa₂O₆, LaLuO₃ and a bismuth borate.", "electronic_dielectric_constant": 3.11, "static_dielectric_constant": 7.2, "mean_born_charges_e": {"Al": 2.8, "N": -2.19, "O": -1.88, "Si": 3.21}}, "run_times": ["r²SCAN+rVV10 relaxation, perturbation theory with a field and Allen–Feldman sums in our DFT code, 6 runs (96 to 104 atoms): 290 to 394 s each on 16 vCPUs (AMD EPYC)."]}